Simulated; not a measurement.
{"what": "The least recoil energy that knocks Hf off a surface, as in sputtering and in the ion step of plasma atomic layer etching", "surface": "a rearranged form of bare monoclinic HfO₂(001), then modified (added HCl: 1 in the cell, or 0.9 per nm²)", "kick": "It's given to the Hf atom, along the outward normal.", "series": "Other records change the material, its ending, the modifier, its coverage, the kicked atoms or the angle.", "method": "Born–Oppenheimer molecular dynamics in plane-wave PAW DFT, with r²SCAN in VASP, a cutoff of 400 eV and no dipole correction. It has Γ alone, Gaussian smearing of 0.08 eV, whose free energy it follows, and the PAW files Cl, H, Hf_pv and O.", "search": "The kicked atoms are given one common velocity, and the rest start still, at 0 K. Velocity Verlet moves them on VASP's forces, with no thermostat and a time step that keeps each move under about 0.1 Å. As bonds stretch, the electrons are solved again from spin-polarised starts, and a lower state is taken. A trial near the threshold then goes back to about where that state became the lower. The energy that it still gains is added to the outward motion of the kicked atoms and their ligands. A trial ends once the leading atom has turned back, or has come clear, with whatever it carries, by 2.5 Å more than the covalent radii's sum and at least 4 Å, or by 0.8 Å less once it's over the whole slab and pulled by under 0.2 eV/Å. One that does neither in 1.6 ps or 700 steps, or that nears the slab's next image, counts as not leaving. One that is clear counts as leaving if it has energy to spare. That is its kinetic energy along the normal, less the binding that remains and the numerical drift of the total energy, of which a hot molecule, or one with atoms that weren't kicked, is charged only its rise's share. The binding comes from the slab and the fragment calculated apart, each neutral and as it stands. Kicks are tried until one that takes it off and one that doesn't lie within 6%. That assumes that a stronger kick never does less, which can fail where the atom runs into others or can take them with it. Where that seemed likely, a weaker kick was tried too.", "limits": "This is one site and one direction, and counts only the first flight. What leaves is taken to be neutral, and the electrons stay in their lowest state that was found. Their total spin is free to change, which a real flight may be too quick for, and would then cost more. There are no vibrations, which would spread the threshold, and no spin–orbit coupling, which would lower it for a heavy open-shell atom. It isn't the ion energy at which sputtering begins, since an ion passes on only part of its energy, and that has to be turned outwards.", "check_against_measurements": "Three thresholds in r²SCAN were checked against electron-beam damage. A threshold's largest part is the energy to free an atom, which was checked by 24 elements' cohesive energies, without zero-point or spin–orbit terms. In r²SCAN those are a mean of 0.36 eV (6%) off, and the differences between elements 0.51 eV (25%), of which 94% have the right sign. The three thresholds meet the marks that were set beforehand, and those differences miss theirs, of 20%. Neither check has a surface of this sort, so it's unchecked.", "slab": "Hf₃₂ClHO₆₄, over 106 Å². The slab was cut from the bulk crystal, with 4 trilayers, of which the lowest is held. Its back is bare and relaxed. All that, and any count in its name, describes the surface as it was first made. A further search with nothing added, on learned potentials and then in DFT, found a rearranged form, which is the start here. Its energy against the first, in eV a cell, is -0.35 in r²SCAN+rVV10, -0.07 in RPBE and -0.15 in rev-vdW-DF2. Back bonds broken: 2 Hf–O. New ones: 2 Hf–O. A real surface needn't have this form. The modified layer is the lowest, in r²SCAN+rVV10 in our DFT code, of those that learned potentials proposed after 4,850 trial structures. A plasma leaves a layer that is less ordered, and often thicker. Its lattice is r²SCAN+rVV10's, from our DFT code. Its free atoms were relaxed in r²SCAN in VASP, to a largest force of 0.03 eV/Å.", "threshold_in_r²SCAN": {"eV": 17.1, "between_eV": [16.66, 17.58], "found": "where the spare energy vanishes, by interpolation", "the_Hf_leaves_just_above_it_as": "HfClO₂"}, "doubts": ["Some of these results are doubtful; see the notes after them."], "the_kicked_atoms": {"about": "In r²SCAN, before the kick. Bonds are judged by distance, up to 1.25 times the covalent radii's sum, but none is counted between a compound's cations, and only one for an H on a non-metal. Bader's charges scatter by about 0.1 e between like atoms.", "kicked_mass_Da": 178.5, "depth_of_the_Hf_under_the_highest_atom_Å": 1.97, "bonds_to_the_rest_Å": {"Hf–O": [1.95, 2.0, 2.13, 2.17, 2.19], "Hf–Cl": [2.56]}, "in_the_way": "Going straight, a kicked Hf would pass 1.75 Å from O 92. They're 1.95 Å apart at rest, and their covalent radii sum to 2.41. That atom is carried off too.", "Bader_charges_e": {"the_kicked_Hf": 2.57, "mean_of_the_atoms_that_hold_it": {"Cl": -0.71, "O": -1.28}}, "the_slab's_gap_on_these_k_points_eV": 4.29}, "frozen_removal_energy": {"about": "The energy to take the kicked atoms far away with every atom frozen, theirs and the slab's, as single points on the r²SCAN structure. The slab and the free atoms are each neutral, and each the lowest that a few starting spins led to. The other methods start from r²SCAN's electronic states, and only rVV10 has long-range dispersion. Nothing relaxes, so it's more than a desorption energy.", "eV": {"r²SCAN": 24.25, "r²SCAN+rVV10": 24.56, "PBEsol": 24.41, "RPBE": 22.04, "HSE06": 24.31}, "the_methods": "agree that it costs energy", "spread_eV": 2.52, "spread_%_of_r²SCAN's": 10.4, "moments_in_r²SCAN_μB": {"free Hf": 2, "the slab that is left": 4.0}}, "trials_in_r²SCAN": [{"kick_eV": 14.16, "outcome": "the Hf turned back", "after_fs": 375, "steps_calculated": 250, "highest_rise_Å": 3.76, "drift_of_the_total_energy_%_of_the_kick": 4.8}, {"kick_eV": 16.66, "outcome": "HfClO₂ comes clear, but would fall back", "after_fs": 283, "steps_calculated": 189, "highest_rise_Å": 5.11, "binding_that_remains_eV": 0.92, "spare_eV": -0.18, "gained_by_changes_of_spin_state_eV": 0.02, "drift_of_the_total_energy_%_of_the_kick": 3.7}, {"kick_eV": 17.58, "outcome": "HfClO₂ leaves", "after_fs": 255, "steps_calculated": 170, "highest_rise_Å": 5.33, "binding_that_remains_eV": 1.41, "spare_eV": 0.18, "drift_of_the_total_energy_%_of_the_kick": 3.4}, {"kick_eV": 20.54, "outcome": "HfClO₂ leaves", "after_fs": 225, "steps_calculated": 150, "highest_rise_Å": 6.0, "kinetic_energy_along_the_normal_eV": 4.97, "binding_that_remains_eV": 1.05, "spare_eV": 3.69, "gained_by_changes_of_spin_state_eV": 0.02, "drift_of_the_total_energy_%_of_the_kick": 2.6}, {"kick_eV": 34.24, "outcome": "HfO₂ leaves", "after_fs": 115, "steps_calculated": 78, "highest_rise_Å": 5.46, "kinetic_energy_along_the_normal_eV": 18.68, "binding_that_remains_eV": 0.14, "spare_eV": 18.26, "drift_of_the_total_energy_%_of_the_kick": 1.0}], "the_slowest_flight_that_left": {"about": "In r²SCAN, after the kick of 17.58 eV. The rise, the kinetic energy and the pull are along the normal, for the centre of mass of the kicked atoms with any ligands that hung on them, less any that have broken away. Their moment is that within the PAW spheres, which hold only part of it.", "columns": ["fs", "rise_Å", "kinetic_energy_eV", "the_cell's_potential_energy_eV", "pull_back_eV_per_Å", "moment_μB"], "rows": [[11.8, 0.51, 15.86, 1.56, 5.38, 0.0], [25.3, 1.04, 13.09, 3.61, 4.63, 0.0], [38.8, 1.53, 11.17, 5.08, 3.23, 0.0], [53.8, 2.03, 9.93, 6.53, 2.11, 0.0], [68.8, 2.5, 8.09, 7.93, 6.16, 0.0], [88.3, 3.01, 4.84, 10.06, 3.83, 0.0], [112.3, 3.51, 3.04, 11.15, 5.14, 0.0], [145.3, 4.01, 1.68, 10.97, 1.7, 0.0], [182.8, 4.5, 1.52, 11.83, 1.28, 0.0], [224.8, 5.01, 1.1, 13.36, 0.21, 0.0]], "hardest_pull_eV_per_Å": 7.22, "at_a_rise_of_Å": 2.71, "as_HfClO₂_comes_clear": {"angle_from_the_normal_deg": 22, "kinetic_energy_of_its_sideways_motion_eV": 0.3, "kinetic_energy_of_its_rotation_and_vibration_eV": 1.61, "kinetic_energy_of_the_slab_eV": 1.11, "largest_move_of_an_atom_of_the_slab_Å": 2.35}}, "least_energy_of_a_particle_that_could_give_the_kick": {"about": "By the kinematics of one elastic head-on collision, from the r²SCAN threshold. They hold only for one direct hit from behind the atom, as by an electron that has crossed a thin foil, and aren't thresholds for a plasma's ions.", "an_ion_eV": {"He": 199.0, "Ne": 46.9, "Ar": 28.6, "Kr": 19.7, "Xe": 17.5}, "an_electron_keV": 787.0}, "tests_of_the_method": {"The frozen removal energy in r²SCAN on a shifted 2×2 mesh": {"eV": 24.29, "difference_eV": 0.04, "difference_%": 0.2}}, "structure": {"about": "In Å, with atoms counted from 0.", "cell": [[10.179, 0.0, 0.0], [0.0, 10.368, 0.0], [0.0, 0.0, 25.1]], "symbols": ["O", "O", "O", "O", "O", "O", "O", "O", "Hf", "Hf", "Hf", "Hf", "Hf", "Hf", "Hf", "Hf", "O", "O", "O", "O", "O", "O", "O", "O", "O", "O", "O", "O", "O", "O", "O", "O", "Hf", "Hf", "Hf", "Hf", "Hf", "Hf", "Hf", "Hf", "O", "O", "O", "O", "O", "O", "O", "O", "O", "O", "O", "O", "O", "O", "O", "O", "Hf", "Hf", "Hf", "Hf", "Hf", "Hf", "Hf", "Hf", "O", "O", "O", "O", "O", "O", "O", "O", "O", "O", "O", "O", "O", "O", "O", "O", "Hf", "Hf", "Hf", "Hf", "Hf", "Hf", "Hf", "Hf", "O", "O", "O", "O", "O", "O", "O", "O", "Cl", "H"], "positions": [[4.043, 3.686, 2.0], [4.043, 8.87, 2.0], [9.132, 3.686, 2.0], [9.132, 8.87, 2.0], [1.29, 1.035, 2.263], [1.29, 6.219, 2.263], [6.38, 1.035, 2.263], [6.38, 6.219, 2.263], [2.806, 4.949, 2.895], [2.806, 10.134, 2.895], [7.896, 4.949, 2.895], [7.896, 10.134, 2.895], [0.106, 2.399, 3.099], [0.106, 7.583, 3.099], [5.196, 2.399, 3.099], [5.196, 7.583, 3.099], [1.55, 3.67, 3.667], [1.55, 8.854, 3.667], [6.64, 3.67, 3.667], [6.64, 8.854, 3.667], [3.633, 1.3, 3.998], [3.633, 6.484, 3.998], [8.723, 1.3, 3.998], [8.723, 6.484, 3.998], [3.913, 3.973, 4.6], [3.924, 9.16, 4.561], [9.0, 3.981, 4.604], [9.008, 9.162, 4.574], [0.869, 1.606, 4.996], [0.861, 6.787, 4.986], [5.959, 1.601, 4.994], [5.96, 6.78, 4.978], [2.46, 2.817, 5.477], [2.482, 7.977, 5.444], [7.544, 2.818, 5.47], [7.569, 7.979, 5.449], [4.742, 0.224, 5.811], [4.753, 5.42, 5.819], [9.838, 0.23, 5.816], [9.838, 5.424, 5.828], [1.217, 4.168, 6.303], [1.231, 9.347, 6.279], [6.314, 4.166, 6.312], [6.314, 9.337, 6.288], [3.173, 1.283, 6.737], [3.176, 6.444, 6.674], [8.275, 1.31, 6.724], [8.282, 6.476, 6.706], [3.553, 3.801, 7.206], [3.621, 9.005, 7.093], [8.646, 3.836, 7.21], [8.702, 9.027, 7.125], [0.426, 0.987, 7.68], [0.48, 6.208, 7.665], [5.51, 0.973, 7.675], [5.578, 6.206, 7.631], [2.073, 4.962, 8.086], [2.083, 10.11, 8.055], [7.123, 4.958, 8.108], [7.155, 10.119, 8.056], [4.26, 2.31, 8.522], [4.444, 7.667, 8.467], [9.385, 2.372, 8.473], [9.503, 7.649, 8.463], [0.693, 3.686, 8.952], [0.902, 8.796, 8.962], [5.77, 3.658, 8.948], [6.031, 8.79, 9.009], [2.639, 1.25, 9.387], [2.954, 6.464, 9.277], [7.798, 1.278, 9.342], [7.983, 6.507, 9.323], [3.059, 3.943, 9.861], [3.347, 9.08, 9.658], [8.136, 3.929, 9.873], [8.366, 9.146, 9.724], [4.992, 1.564, 10.356], [5.351, 6.772, 10.308], [-0.013, 1.581, 10.399], [0.148, 6.867, 10.371], [1.464, 2.915, 10.814], [1.923, 7.845, 10.701], [6.458, 2.852, 10.796], [7.04, 7.822, 10.778], [3.395, 0.315, 11.143], [4.086, 5.398, 10.938], [8.682, 0.435, 11.011], [9.147, 5.373, 10.946], [0.351, 4.219, 11.748], [1.894, 9.496, 11.731], [5.419, 4.177, 11.753], [8.194, 9.137, 12.167], [2.6, 1.87, 12.008], [2.845, 6.521, 11.893], [7.594, 1.693, 11.953], [7.824, 6.396, 11.917], [5.244, -1.08, 12.245], [7.99, 9.119, 13.11]], "held_atoms": [0, 1, 2, 3, 4, 5, 6, 7, 8, 9, 10, 11, 12, 13, 14, 15, 16, 17, 18, 19, 20, 21, 22, 23], "kicked_atoms": [84], "direction_of_the_kick": [0, 0, 1], "moves_of_over_0.2_Å_by_the_end_of_the_trial_at_17.58_eV": {"O 48": [0.03, 0.11, 0.17], "Hf 57": [0.1, 0.11, 0.19], "Hf 60": [0.19, 0.14, 0.18], "O 64": [-0.08, 0.03, 0.27], "O 66": [0.05, 0.31, 0.13], "O 67": [0.23, -0.08, 0.0], "O 72": [0.02, 0.03, 0.24], "O 73": [0.05, -0.1, 0.23], "O 75": [0.34, -0.27, 0.44], "O 76": [0.12, 0.38, 0.17], "O 78": [-0.02, -0.11, 0.19], "O 79": [0.31, -0.36, -0.21], "Hf 80": [0.04, -0.2, -0.09], "Hf 81": [0.15, -0.18, -0.13], "Hf 82": [0.07, 0.29, 0.23], "Hf 83": [0.15, -0.25, 0.01], "Hf 84": [-0.99, -0.1, 5.33], "Hf 85": [0.06, -0.04, 0.24], "Hf 86": [-0.2, 0.02, 0.19], "Hf 87": [0.32, -0.27, -0.04], "O 88": [0.25, -0.23, 0.1], "O 89": [0.02, 1.51, 6.35], "O 90": [0.13, 0.21, 0.4], "O 91": [-1.29, 0.32, -0.43], "O 92": [-1.31, -2.08, 3.05], "O 94": [0.03, 0.23, 0.15], "O 95": [0.44, -0.05, -0.08], "Cl 96": [-0.13, 1.21, 4.26], "H 97": [-1.96, 0.68, -1.11]}}, "notes_on_the_results": {"doubts": ["At 17.58 eV, HfClO₂ came clear with no moment, though it has an odd number of electrons when neutral. So it's probably an ion there, and the binding that remains, 1.41 eV (8% of the kick), includes the cost of making it neutral. As an ion, it may leave after a weaker kick."]}, "run_times": ["r²SCAN relaxation in VASP (98 atoms): 577 s on 16 vCPUs (AMD EPYC).", "single point in VASP (r²SCAN), 8 runs (94 to 98 atoms): 141 to 2,031 s each on 16 vCPUs (AMD EPYC, Intel Xeon).", "single points of a free atom or molecule in VASP, in several spin states (r²SCAN), 5 runs (1 to 4 atoms): 137 to 712 s each on 16 vCPUs (AMD EPYC, Intel Xeon).", "a leg of a r²SCAN trajectory in VASP, 21 runs (98 atoms): 526 to 5,349 s each on 16 vCPUs (AMD EPYC, Intel Xeon).", "single points in VASP (r²SCAN, r²SCAN+rVV10, PBEsol, RPBE), 2 runs (97 to 98 atoms): 309 to 1,161 s each on 16 vCPUs (AMD EPYC).", "single points of a free atom or molecule in VASP, in several spin states (r²SCAN, r²SCAN+rVV10, PBEsol, RPBE) (1 atoms): 642 s on 16 vCPUs (AMD EPYC).", "r²SCAN single point in VASP, with Bader's charges by critic2 (98 atoms): 173 s on 16 vCPUs (Intel Xeon).", "single points in VASP (r²SCAN, HSE06), 2 runs (97 to 98 atoms): 698 to 2,766 s each on 16 vCPUs (AMD EPYC).", "single points of a free atom or molecule in VASP, in several spin states (r²SCAN, HSE06) (1 atoms): 798 s on 16 vCPUs (Intel Xeon)."]}